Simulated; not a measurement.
{"formula": "Sc2TeS2", "space_group": "Immm", "property": "Seebeck coefficient against doping and temperature", "of": {"carriers": "holes"}, "method": {"name": "Boltzmann equation at a constant relaxation time, on HSE06's bands with spin–orbit coupling, as our own script fitted them to its levels and r²SCAN's", "program": "The DFT code and BoltzTraP2 26.3.1", "known_error": "In our tests on 16 doped crystals with gaps under 1 eV in r²SCAN, it missed 66 measured coefficients by 20 μV/K in the median, and nine in ten by under 70."}, "notes": ["BoltzTraP2 interpolated the bands from 311 k-points that symmetry leaves distinct, and misses further points near the edges by about 1 meV.", "Each mass is that of one parabolic band with as many holes and the same conductivity or Seebeck coefficient.", "The values without an axis are for grains of all orientations side by side.", "While one sign of carrier conducts, the coefficient depends on how the relaxation time changes with energy, and not on its length. The second set of values has scattering in proportion to the density of states, which in doped crystals missed measurements by more, nearly always falling short, and sometimes had the wrong sign.", "Doping only moves the Fermi level in the static crystal's bands, which is crude at 10²¹ per cm³. Phonon drag and polarons are left out, and whether the crystal can be so doped or so heated isn't calculated.", "The remaining notes are on the crystal's structure and ground state.", "Without spin–orbit coupling, a narrow gap in r²SCAN+rVV10 of a compound of Sb, Te, Hg or Tl can be too wide as well as too narrow."], "caution": "Some of these results are doubtful; see the notes after them.", "values": {"net_doping_per_cm3": [1e+18, 1e+19, 1e+20, 1e+21], "seebeck_coefficient_microvolt_per_K": {"300 K": [373, 187, 61, 34], "600 K": [475, 282, 127, 71], "900 K": [556, 361, 193, 103]}, "seebeck_coefficient_with_scattering_by_density_of_states_microvolt_per_K": {"300 K": [316, 137, 22, -8], "600 K": [406, 214, 52, -30], "900 K": [466, 270, 92, -26]}, "seebeck_coefficient_by_axis_microvolt_per_K": {"a": {"300 K": [375, 189, 64, 30], "600 K": [478, 285, 129, 63], "900 K": [558, 362, 192, 93]}, "b": {"300 K": [365, 179, 48, 36], "600 K": [455, 261, 98, 91], "900 K": [527, 332, 163, 130]}, "c": {"300 K": [372, 186, 59, 45], "600 K": [475, 282, 132, 88], "900 K": [566, 372, 208, 122]}}, "conductivity_over_relaxation_time_1e18_per_ohm_m_s": {"300 K": [0.089, 0.87, 7.4, 41], "600 K": [0.08, 0.78, 6.7, 37], "900 K": [0.065, 0.64, 5.6, 31]}, "conductivity_over_relaxation_time_by_axis_1e18_per_ohm_m_s": {"a": {"300 K": [0.18, 1.8, 16, 87], "600 K": [0.17, 1.6, 14, 77], "900 K": [0.14, 1.4, 12, 65]}, "b": {"300 K": [0.032, 0.3, 2.2, 5.1], "600 K": [0.026, 0.25, 1.8, 5.8], "900 K": [0.019, 0.18, 1.4, 6.0]}, "c": {"300 K": [0.054, 0.52, 4.3, 31], "600 K": [0.047, 0.46, 4.0, 27], "900 K": [0.039, 0.39, 3.5, 23]}}, "undoped_seebeck_coefficient_microvolt_per_K": {"900 K": 192}, "undoped_seebeck_coefficient_with_scattering_by_density_of_states_microvolt_per_K": {"900 K": 612}, "undoped_seebeck_coefficient_by_axis_microvolt_per_K": {"a": {"900 K": 630}, "b": {"900 K": -470}, "c": {"900 K": -158}}, "undoped_conductivity_over_relaxation_time_1e18_per_ohm_m_s": {"900 K": 0.00087}, "undoped_conductivity_over_relaxation_time_by_axis_1e18_per_ohm_m_s": {"a": {"900 K": 0.0014}, "b": {"900 K": 0.00051}, "c": {"900 K": 0.00074}}, "undoped_carriers_of_each_sign_per_cm3": {"900 K": 8300000000000000.0}, "fermi_level_below_the_valence_band_top_eV": {"300 K": [-0.05, 0.03, 0.17, 0.45], "600 K": [-0.15, -0.03, 0.15, 0.42], "900 K": [-0.3, -0.11, 0.1, 0.37]}, "conductivity_mass_in_electron_masses": {"300 K": [0.32, 0.32, 0.38, 0.69], "600 K": [0.35, 0.36, 0.42, 0.77], "900 K": [0.43, 0.44, 0.5, 0.9]}, "seebeck_mass_in_electron_masses": {"300 K": [0.39, 0.4, 0.45, 1.1], "600 K": [0.43, 0.44, 0.52, 1.2], "900 K": [0.54, 0.55, 0.65, 1.2]}, "highest_power_factor_over_relaxation_time_1e10_W_per_m_K2_s": {"300 K": 5.8, "600 K": 18, "900 K": 33}, "doping_at_that_power_factor_per_cm3": {"300 K": 6e+20, "600 K": 1e+21, "900 K": 1e+21}, "seebeck_coefficient_at_that_power_factor_microvolt_per_K": {"300 K": 45, "600 K": 72, "900 K": 103}, "with_a_coefficient_of_at_least_100_microvolt_per_K": {"highest_power_factor_over_relaxation_time_1e10_W_per_m_K2_s": {"300 K": 3.3, "600 K": 13}, "doping_at_that_power_factor_per_cm3": {"300 K": 2e+19, "600 K": 2e+20}, "seebeck_coefficient_at_that_power_factor_microvolt_per_K": {"300 K": 129, "600 K": 101}}, "gap_of_these_bands_eV": 1.43}, "structure": {"cell": {"a": 3.9, "b": 5.079, "c": 12.531}, "sites": [["Sc", "4i", 0, 0, 0.1707], ["Te", "2b", 0, 0.5, 0.5], ["S", "4j", 0.5, 0, 0.3044]], "relaxed_in": "r²SCAN+rVV10", "starting_structure": "a calculated one, made by putting other elements into a structure from the Materials Project or the Crystallography Open Database and relaxing it with the learned potential PET-OMat"}, "ground_state": {"method": "r²SCAN+rVV10", "program": "dft", "energy_above_hull_meV_per_atom": 25, "magnetic_order": "none"}, "notes_on_the_results": {"notes": ["The bands are r²SCAN's, corrected by a fit to HSE06's own levels at 63 k-points. Near the edges the fit misses a point that is left out of it by about 1 meV, on average.", "The bands have a gap of 1.43 eV, against a gap of 0.98 eV in r²SCAN with spin–orbit coupling.", "Within 0.3 eV of their top, the valence bands have maxima at Γ (one valley).", "The undoped values hang on the gap, and the coefficient above all on the assumption that electrons and holes have the same relaxation time. At 900 K they hold only for a perfect crystal, since a real one's defects can outnumber so few carriers. At 300 and 600 K the gap is too wide for the sums to give them.", "The highest power factor is sought among the dopings of 10¹⁷ to 10²¹ per cm³ that give the coefficient the carriers' own sign, and leave the Fermi level within 0.5 eV of the gap. At 900 K it is still rising at one of those limits. At 300 and 600 K its coefficient is under 100 μV/K in size, so the carriers' own conduction of heat would leave a poor thermoelectric."]}, "run_times": {"this_property": ["r²SCAN single point, 2 runs (5 atoms): 5 s (72 k-points) and 12 s (320 k-points) on 4 vCPUs (AMD EPYC).", "r²SCAN single point with band energies, 3 runs (5 atoms, 72 k-points): from 7 s (bands at 12 k-points) to 46 s (bands at 109 k-points) on 4 vCPUs, summing to 61 s.", "r²SCAN+SOC single point with band energies, 3 runs (5 atoms, 72 k-points): from 9 s (bands at 65 k-points) to 17 s (bands at 181 k-points) on 16 vCPUs (AMD EPYC), summing to 36 s.", "r²SCAN+SOC single point with band energies, 3 runs (5 atoms, 72 k-points): from 10 s (bands at 6 k-points) to 19 s (bands at 17 k-points) on 4 vCPUs (AMD EPYC), summing to 45 s.", "Gaussian-process model of a hybrid's correction to the bands, 3 runs: 1 s each on 4 vCPUs (AMD EPYC), summing to 3 s.", "HSE06+SOC single point with band energies, 2 runs (5 atoms, 64 k-points, light settings): 76 s (bands at 20 k-points) and 78 s (bands at 26 k-points) on 16 vCPUs (AMD EPYC).", "BoltzTraP2, band interpolation and Boltzmann transport (5 atoms, 6 bands, 311 irreducible k-points): 4 s on 4 vCPUs (AMD EPYC).", "BoltzTraP2, band interpolation and search for valleys (5 atoms, 6 bands, 311 irreducible k-points): 3 s on 4 vCPUs (AMD EPYC).", "Together these used 60 vCPU-minutes."]}}